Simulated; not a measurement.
{"formula": "LuPd", "space_group": "Pm-3m", "property": "relaxed structure and formation energy", "method": {"name": "r²SCAN", "program": "dft", "known_error": "On alloys and other crystals with few anions or none in our tests, it missed measured formation enthalpies by 0.05 eV per atom and volumes by 1.5% on average. Its competing phases and elements may have used one too. Put on one zero, their energies agreed within 0.13 meV per atom in nine of ten, but about one magnetic run in fifty ended in another state."}, "notes": ["A learned potential took the relaxation's first steps, and DFT finished it. No distortion of lower symmetry was looked for, except any that an order of spins or orbitals brings, so the crystal may be unstable against one.", "The hull is built from a list of measured and predicted phases of these elements, in the same method. Most of those were relaxed by a learned potential and then loosely by DFT, which in a few left the potential's cell as it was.", "In our tests the cohesive energies of 22 transition metals missed by 0.4 eV per atom on average, and a compound carries its elements' errors in proportion.", "The states at the Fermi level are averaged over about 0.1 eV.", "A real form can lie above another if it is made at high pressure or temperature. DFT can also misrank two forms, as r²SCAN puts rutile above anatase, and hcp Co above bcc."], "values": {"formation_energy_eV_per_atom": -0.941, "energy_above_hull_meV_per_atom": 7, "cohesive_energy_eV_per_atom": 5.16, "band_gap_eV": 0.0, "states_at_fermi_level_per_eV_per_atom": 0.52, "unenhanced_sommerfeld_coefficient_mJ_per_K2_per_mol_of_atoms": 1.22, "density_g_per_cm3": 11.72, "volume_Å3_per_atom": 19.93, "magnetic_order": "none", "dimensions_of_bonding": 3, "is_polar": false, "nearest_neighbours_Å": {"Lu–Pd": 2.96}, "neighbours": {"Lu": "8 Pd at 2.96 Å and 6 Lu at 3.42 Å", "Pd": "8 Lu at 2.96 Å and 6 Pd at 3.42 Å"}, "lowest_mixture_of_other_formulas": [{"formula": "Lu5Pd4", "space_group": "Pnma", "share_of_atoms": 0.562, "formation_energy_eV_per_atom": -0.84, "structure_is_by_analogy": true}, {"formula": "Lu3Pd4", "space_group": "R-3", "share_of_atoms": 0.438, "formation_energy_eV_per_atom": -0.968, "structure_is_from": "the Materials Project"}], "energy_above_that_mixture_meV_per_atom": -45}, "measured": ["Measured at an unlisted temperature: a = 3.422 Å (Walter and Wohlleben, Physical Review B 35, 3576, 1987; COD 1523057). The relaxed volume is 0.5% smaller.", "Measured: volume 20.04 Å³/atom (diffraction)."], "structure": {"cell": {"a": 3.416}, "sites": [["Lu", "1a", 0, 0, 0], ["Pd", "1b", 0.5, 0.5, 0.5]], "relaxed_in": "r²SCAN", "before_relaxation": {"source": "a measured one from the Crystallography Open Database", "space_group": "Pm-3m", "cell": {"a": 3.422}, "sites": [["Lu", "1a", 0, 0, 0], ["Pd", "1b", 0.5, 0.5, 0.5]]}}, "notes_on_the_results": {"notes": ["The formation energy is relative to hcp Lu (ferromagnetic in r²SCAN, unlike the real metal; the moments lower it by about 25 meV per atom) and fcc Pd (ferromagnetic in r²SCAN, unlike the real metal; the moments lower it by about 10 meV per atom).", "The crystal lies 7 meV per atom above another structure of this formula, one built by analogy with a form of LuPt, in space group Pnma. That structure has a formation energy of −0.948 eV per atom and 20.7 Å³ per atom, and is listed with 8 atoms in its primitive cell. On its own mesh of k-points, that structure's gap is zero in r²SCAN.", "The relaxed crystal is itself among the listed phases, one from the Materials Project, and the Materials Project or the COD lists a sample in its space group.", "No lower state came from starting with parallel spins."]}, "run_times": {"relaxation_and_ground_state": ["r²SCAN single point, 4 runs (2 atoms): from 2 s (256 k-points, spin-polarised) to 3 s (1,372 k-points, spin-polarised, light settings) on 4 vCPUs (AMD EPYC), summing to 11 s.", "r²SCAN relaxation, 2 runs (2 atoms, 5 steps): 4 s (2,916 k-points) and 7 s (5,324 k-points) on 4 vCPUs (AMD EPYC).", "r²SCAN single point with band energies (2 atoms, 1,024 k-points, bands at 190 k-points): 3 s on 4 vCPUs (AMD EPYC).", "Together these used 1.7 vCPU-minutes."]}}